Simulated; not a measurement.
{"formula": "ScAl", "space_group": "Pm-3m", "property": "dilute substitutional solute", "of": {"solute": "Cu"}, "method": {"name": "r²SCAN supercell, relaxed in a fixed cell and corrected for its strain", "program": "dft", "known_error": "In pure non-magnetic metals, plain r²SCAN missed 22 measured heats of solution by 0.13 eV on average and up to 0.5, 32 changes of volume by 0.6 Å³ and up to 3.8, with transition metals' the worst, and 18 bindings with a vacancy by 0.07 eV and up to 0.2, and all three heats at saturation were 0.3 to 0.7 eV too high; no compound was checked."}, "notes": ["One atom of Cu took the place of one of Al or Sc in a supercell of 54 atoms that repeats every 10.1 Å, and the atoms were relaxed in the fixed cell. Each of two unlike sites was calculated.", "The remaining notes are on the crystal's structure and ground state.", "A real form can lie above another if it is made at high pressure or temperature. DFT can also misrank two forms, as r²SCAN puts rutile above anatase, and hcp Co above bcc."], "caution": "The crystal's structure or ground state is in some doubt; see the notes after the results.", "values": {"replaces": "Al", "heat_of_solution_from_its_element_eV": -0.36, "chemical_potential_of_the_replaced_atom_for_that_heat_from_its_element_eV": -0.76, "heat_of_solution_at_saturation_eV": 0.19, "change_of_volume_Å3_per_solute_atom": -2.4, "strongest_binding_with_a_neighbouring_vacancy_that_is_not_rare_at_that_chemical_potential_eV": -0.08, "that_vacancy_is_of": "Al"}, "structure": {"cell": {"a": 3.37}, "sites": [["Sc", "1a", 0, 0, 0], ["Al", "1b", 0.5, 0.5, 0.5]], "relaxed_in": "r²SCAN", "starting_structure": "a calculated one from the Materials Project"}, "ground_state": {"method": "r²SCAN", "program": "dft", "energy_above_hull_meV_per_atom": 6, "magnetic_order": "none"}, "notes_on_the_results": {"notes": ["Its heat of solution on Al is −0.36 eV, counted from fcc Cu (space group Fm-3m), so dissolving it gives off heat. That is for the growth of the host that favours the solute most, with a chemical potential, counted from the element at 0 K, of −0.76 eV for Al, in equilibrium with solid Sc₂Al from the Materials Project. The heat would be 0.55 eV on Sc, in the growth that favours each. So those differences needn't be site preferences. The Cu prefers the site of Al to that of Sc by 1.03 eV where the host is grown poorest in Al, and the site of Al to that of Sc by 0.80 eV where it is poorest in Sc. At saturation the heat on Al is 0.19 eV, with chemical potentials, counted from the elements at 0 K, of −0.56 eV for Cu and −0.76 eV for Al, in equilibrium with solid Sc₂Al from the Materials Project and solid Sc₅Cu₂Al₄ (structure by analogy). That heat depends on how stable solid Sc₅Cu₂Al₄ really is, for which only a predicted structure was used. The higher the heat at saturation, the less dissolves.", "With the Cu on Al, relaxing moves the nearest atoms: 8 Sc by 0.07 Å inwards; 6 Al by under 0.01 Å. The Cu stays on the site, and as nearest neighbours has 8 Sc at 2.85 Å and 6 Al at 3.37 Å. By the cell's stress and the host's bulk modulus, each atom of Cu would shrink the crystal by 2.4 Å³, or 12% of a mean atom's volume. The Cu has next to no moment.", "On Sc the Cu would change the volume by −9.0 Å³, and has 8 Al at 2.67 Å and 6 Sc at 3.39 Å.", "Its binding energy with a vacancy of Al at 3.37 Å is −0.08 eV, so they repel. There the Cu, which is on Al, moves 0.12 Å away from the empty site. With other neighbours it is −0.14 eV for Sc at 2.92 Å. Each is counted from the solute and the vacancy in cells of their own, with every cell corrected for its strain. A lone vacancy takes 0.65 eV on Al and 1.17 eV on Sc, in the growth for which the heat of solution is given. A kind that takes over 0.3 eV more than the cheapest is rare, and its binding doesn't count.", "No site between the atoms was calculated. Each cell was relaxed again after the Cu, or a lone vacancy's neighbour, had been pushed 0.3 Å off its place, so that no symmetry could hold it. That lowered the cell's energy by 0.22 eV for the pair with a vacancy of Sc at 2.92 Å, and the results above are for that form. A lower form may still have been missed. Zero-point motion and the entropy of vibrations are left out.", "The remaining notes are on the crystal's structure and ground state.", "The crystal lies 6 meV per atom above another structure of this formula, one from OQMD in space group Pbam."]}, "run_times": {"this_property": ["Choice of a supercell: 4 s on 16 vCPUs (AMD EPYC).", "r²SCAN single point (2 atoms, 3,456 k-points): 5 s on 4 vCPUs (AMD EPYC).", "r²SCAN single point (53 atoms, 3×3×3 k-mesh, spin-polarised): 22 s on 16 vCPUs (AMD EPYC).", "r²SCAN single point, 2 runs (2 atoms, 3,456 k-points): 5 to 6 s each on 4 vCPUs (AMD EPYC).", "r²SCAN single point, 16 runs: from 18 s (54 atoms, 3×3×3 k-mesh, spin-polarised) to 2.6 min (53 atoms, 128 k-points) on 16 vCPUs (AMD EPYC), summing to 14 min.", "r²SCAN relaxation in a fixed cell, 18 runs (3×3×3 k-mesh): from 10 s (54 atoms, 3 steps) to 98 s (54 atoms, 9 steps) on 16 vCPUs (AMD EPYC), summing to 12 min.", "r²SCAN relaxation in a fixed cell (53 atoms, 3×3×3 k-mesh, 6 steps): 18 s on 16 vCPUs (AMD EPYC).", "Together these used 7.0 vCPU-hours.", "Its runs, timed or not, include those on the perfect crystal, but not any shared ones behind its elements' energies and its competing phases."]}}